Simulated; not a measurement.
{"formula": "La3PuO6", "space_group": "R-3", "property": "electric field gradients and quadrupole couplings", "method": {"name": "r²SCAN+U (U = 1 eV on Pu)", "program": "dft", "known_error": "In our tests on 74 crystals, none a known magnet or with a U, 83 quadrupole couplings lay typically 10% from the measured ones, but small ones can be far off, and in four salts with nearly degenerate d orbitals Fe's Mössbauer splittings were mostly 1.6 to 3 times too large."}, "notes": ["The gradients are for atoms at rest. Vzz is the tensor's principal value of largest size. A coupling is the size of eQVzz/h, for the isotope's tabulated quadrupole moment Q (Stone, IAEA, INDC(NDS)-0833, 2021). A site's number counts its element's sites in the structure's order.", "Spin–orbit coupling is left out, which can move the gradients at and beside Pu. In our tests it moved some heavy elements' by next to nothing, and Bi's in Bi₂Se₃ by over half.", "The remaining notes are on the crystal's structure and ground state.", "With spin–orbit coupling a gap in r²SCAN+U is usually too narrow, so it needn't be nearer the real one than the gap without.", "r²SCAN+U can choose the wrong magnetic order, or give one to a crystal that really has none."], "caution": "Some of these results are doubtful; see the notes after them.", "structure": {"cell": {"a": 10.217, "c": 12.01}, "sites": [["La", "18f", 0.0372, 0.2654, 0.2111], ["Pu", "3a", 0, 0, 0], ["Pu", "3b", 0, 0, 0.5], ["O", "18f", 0.0275, 0.1849, 0.871], ["O", "18f", 0.0291, 0.2182, 0.4058]], "relaxed_in": "r²SCAN+U (U = 1 eV on Pu)", "starting_structure": "a calculated one from the Alexandria database"}, "values": {"sites": {"La": {"Vzz_1e21_V_per_m2": -14.4, "asymmetry": 0.37, "isotope": "139La", "quadrupole_coupling_size_MHz": 71.8, "highest_NQR_line_MHz": 15.2}, "Pu1": {"Vzz_1e21_V_per_m2": null}, "Pu2": {"Vzz_1e21_V_per_m2": null}, "O1": {"Vzz_1e21_V_per_m2": -1.17, "asymmetry": 0.64, "isotope": "17O", "quadrupole_coupling_size_MHz": 0.725, "highest_NQR_line_MHz": 0.204}, "O2": {"Vzz_1e21_V_per_m2": 0.59, "asymmetry": 0.36, "isotope": "17O", "quadrupole_coupling_size_MHz": 0.364, "highest_NQR_line_MHz": 0.106}}}, "ground_state": {"method": "r²SCAN+U", "program": "dft", "energy_above_hull_meV_per_atom": 16, "magnetic_order": "ferromagnetic", "kind_of_order_is_decided_in_this_method": false}, "notes_on_the_results": {"notes": ["In 10²¹ V/m², Vzz comes out as −30.1 (asymmetry 0.05) at Pu1 and +42.1 (asymmetry 0.23) at Pu2. That isn't given as a value, since the f shell may be partly filled, and this calculation can't be relied on for which of its orbitals are filled.", "The gradients are those of the magnetic state, whose order, uneven filling of the orbitals or slight distortion can give a site a gradient or an asymmetry that the structure's symmetry forbids. Where it makes a site's atoms differ, the largest is given. Vzz runs from −0.54 to +0.59 at O2. An NQR line leaves out the hyperfine field of that order, which would split it.", "The remaining notes are on the crystal's structure and ground state.", "The ground state's moments on plutonium are the spins alone, without the orbital moments that spin–orbit coupling brings. The real moments on plutonium, and their order, may be quite different, or they may vanish.", "The magnetic order is undecided, since the lowest states are too close to rank with confidence.", "The gap depends on the order: in r²SCAN+U and on the same k-points, another state, with opposed spins and no net moment, has a gap that is 0.07 eV wider.", "The electrons with a U may settle in several states, and this is the lowest that a search found in this cell."]}, "run_times": {"this_property": ["r²SCAN+U single point with electric field gradients (20 atoms, 128 k-points, spin-polarised): 49 s on 16 vCPUs (AMD EPYC)."]}}